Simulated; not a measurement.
{"formula": "Tl2RaS2", "space_group": "R-3m", "property": "effective masses", "method": {"name": "r²SCAN+rVV10 without spin–orbit coupling or phonons, as the bare bands' conductivity masses, averaged over each edge's carriers at 300 K", "program": "The DFT code and BoltzTraP2 26.3.1", "known_error": "Without spin–orbit coupling, masses in compounds of Tl, Pb, Bi, Po or At can be far off, and in our tests on two lead chalcogenides were about four times the measured ones or more."}, "notes": ["A carrier's mass is the harmonic mean over directions.", "The distance to the next band is the least at one k-point, among the states within 0.1 eV of the edge.", "Spin–orbit coupling on its heavy atoms can change the masses markedly.", "Coordinates of k are in the reciprocal axes of the conventional cell.", "The remaining notes are on the crystal's structure and ground state.", "Nearly all the compounds of Ra from which the hull is built are copies of like elements' compounds, so a missing competing phase is likelier than usual.", "The gap in r²SCAN+rVV10 is typically 20 to 30% too narrow, by our tests.", "With spin–orbit coupling a gap in r²SCAN+rVV10 is usually too narrow, so it needn't be nearer the real one than the gap without."], "caution": "Some of these results are doubtful; see the notes after them.", "values": {"electron_mass_mₑ": 0.48, "electron_masses_by_direction_mₑ": {"in the ab plane": 0.43, "along c": 0.62}, "electron_density_of_states_mass_mₑ": 1.6, "effective_density_of_conduction_states_at_300_K_per_cm3": 5e+19, "conduction_bottom_at": "zone-boundary point k = (0.5, 0, 0.5)", "distance_to_the_next_conduction_band_eV": 0.57, "hole_mass_mₑ": 0.45, "hole_masses_by_direction_mₑ": {"in the ab plane": 0.53, "along c": 0.35}, "hole_density_of_states_mass_mₑ": 0.44, "effective_density_of_valence_states_at_300_K_per_cm3": 7.2e+18, "valence_top_at": "Γ", "distance_to_the_next_valence_band_eV": 1.13}, "structure": {"cell": {"a": 4.462, "c": 27.811}, "sites": [["Tl", "6c", 0, 0, 0.2086], ["Ra", "3a", 0, 0, 0], ["S", "6c", 0, 0, 0.4028]], "relaxed_in": "r²SCAN+rVV10", "starting_structure": "a guess, made by putting other elements into another crystal's structure, with its cell estimated from like compounds, by learned potentials and a fit to DFT's volumes"}, "ground_state": {"method": "r²SCAN+rVV10", "program": "dft", "energy_above_hull_meV_per_atom": 12, "magnetic_order": "none"}, "notes_on_the_results": {"notes": ["HSE06 puts the conduction bottom at Γ, so the electrons' masses may differ from these.", "With spin–orbit coupling the conduction bottom is at Γ, so the electrons' masses may differ from these."]}, "run_times": {"this_property": ["r²SCAN+rVV10 single point with band energies (5 atoms, 50 k-points, bands at 48 k-points): 22 s on 4 vCPUs (Intel Xeon).", "r²SCAN+rVV10 single point with band energies, 5 runs (5 atoms, 50 k-points): from 7 s to 10 s (both of those: bands at 320 k-points) on 16 vCPUs (Intel Xeon), summing to 45 s.", "BoltzTraP2, band interpolation and Boltzmann transport (5 atoms, 2 bands, 734 irreducible k-points): 32 s on 4 vCPUs (Intel Xeon).", "Together these used 16 vCPU-minutes."]}}